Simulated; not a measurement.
{"material": "Cu₃Au(111) on NiSi₂(110) (fluorite structure)", "family": "metal films on silicides and a germanide", "design": {"metal": "Cu3Au(111)", "substrate": "NiSi2(110)"}, "interface": "Cu₃Au(111) on NiSi₂(110) (fluorite structure)", "metal_structure": "L1₂", "model": "A clean film on a clean face, at 0 K. It is strained to a common cell with at least six of its atoms to a layer, and never to a smaller one or a multiple of that, even where the two lattices match, so it usually meets the face at many different sites. The work of adhesion is the work to part them, or twice the metal's surface energy if that is less. The contact angle follows from it by the Young–Dupré equation.", "method": "r²SCAN+rVV10 with PAW at 450 eV, in the DFT code. The learned potential PET-MAD searched for the face's reconstruction and the film's placing, and DFT relaxed the lowest that it found, with the ceramic's lower half held and the film's outer layers rigid. There is no dipole correction. Each material's crystal and surface energy, and an insulator's band edges, were calculated once beforehand, and aren't among this design's timed runs.", "check_against_measurements": {"summary": "No measurement of wetting was found for these crystals, so the values are unchecked. On insulating oxides and halides, the same method's changes were 0.73 J/m² off, against 0.84 for predicting none.", "properties": {}}, "known_limit": "The work to part is the strained film's, while the metal's surface energy is the unstrained one. The contact angle, the cap on the work of adhesion and any interface energy therefore mix the two, and may be biased where the strain changes the film's area by over 5%, as it does in this cell. The size of that bias wasn't calculated.", "warnings": ["The film is perfectly ordered, and none of its elements is let gather at a face. Its contact angle is only formal."], "work_of_adhesion_J_per_m2": 2.71, "work_to_part_J_per_m2": 2.71, "work_to_part_before_sides_relax_J_per_m2": 3.01, "work_to_part_by_PET_MAD_J_per_m2": 2.31, "given_back_as_sides_relax_J_per_m2": {"film": 0.18, "ceramic": 0.11}, "contact_angle_degrees": 48, "metal_surface_energy_J_per_m2": 1.63, "ceramic_surface_energy_mean_of_both_faces_J_per_m2": 1.48, "first_layer_above_highest_ceramic_atom_angstrom": 1.96, "first_layer_to_nearest_ceramic_atom": {"Au–Ni": {"least_angstrom": 2.61, "mean_angstrom": 2.91, "film_atoms": 4, "film_atoms_near_the_least": 3, "near_means_within_angstrom": 0.35}, "Au–Si": {"least_angstrom": 2.42, "mean_angstrom": 2.51, "film_atoms": 4, "film_atoms_near_the_least": 4, "near_means_within_angstrom": 0.35}, "Cu–Ni": {"least_angstrom": 2.43, "mean_angstrom": 2.78, "film_atoms": 12, "film_atoms_near_the_least": 9, "near_means_within_angstrom": 0.35}, "Cu–Si": {"least_angstrom": 2.31, "mean_angstrom": 2.42, "film_atoms": 12, "film_atoms_near_the_least": 12, "near_means_within_angstrom": 0.35}}, "in_the_top_angstrom_of_a_cell_of_the_bare_face": "2 Si and 1 Ni", "area_angstrom2": 102.2, "film_principal_strains": [0.0442, 0.0231], "angle_as_laid_between_film_shortest_in_plane_bond_and_face_shortest_repeat_degrees": 29.5, "k_mesh": [5, 2, 1], "crystals": ["NiSi₂ is indexed in Fm-3m, with a = 5.376 Å, as DFT relaxed it. It started from the Crystallography Open Database's entry 1537763, which PET-MAD relaxed first.", "Cu₃Au is indexed in Pm-3m, with a = 3.716 Å, as DFT relaxed it. It started from the Crystallography Open Database's entry 9013496, which PET-MAD relaxed first."], "structure_relaxed_by_PET_MAD": {"cell_angstrom": [[0.0, 5.376, 0.0], [-19.008, 0.0, 0.0], [0.0, 0.0, 27.096]], "elements": ["Ni", "Ni", "Ni", "Ni", "Ni", "Si", "Si", "Si", "Si", "Si", "Si", "Si", "Si", "Si", "Si", "Ni", "Ni", "Ni", "Ni", "Ni", "Si", "Si", "Si", "Si", "Si", "Si", "Si", "Si", "Si", "Si", "Ni", "Ni", "Ni", "Ni", "Ni", "Si", "Si", "Si", "Si", "Si", "Si", "Si", "Si", "Si", "Si", "Ni", "Ni", "Ni", "Ni", "Ni", "Si", "Si", "Si", "Si", "Si", "Si", "Si", "Si", "Si", "Si", "Ni", "Ni", "Ni", "Ni", "Ni", "Si", "Si", "Si", "Si", "Si", "Si", "Si", "Si", "Si", "Si", "Cu", "Cu", "Cu", "Cu", "Cu", "Cu", "Cu", "Cu", "Cu", "Cu", "Cu", "Cu", "Au", "Au", "Au", "Au", "Cu", "Cu", "Cu", "Cu", "Cu", "Cu", "Cu", "Cu", "Cu", "Cu", "Cu", "Cu", "Au", "Au", "Au", "Au", "Cu", "Cu", "Cu", "Cu", "Cu", "Cu", "Cu", "Cu", "Cu", "Cu", "Cu", "Cu", "Au", "Au", "Au", "Au", "Cu", "Cu", "Cu", "Cu", "Cu", "Cu", "Cu", "Cu", "Cu", "Cu", "Cu", "Cu", "Au", "Au", "Au", "Au"], "positions_angstrom": [[-13.308, 2.687, 5.594], [-9.506, 2.687, 5.594], [-5.705, 2.687, 5.594], [-1.903, 2.687, 5.594], [-17.11, 2.687, 5.594], [-15.209, 1.258, 5.5], [-11.407, 1.258, 5.5], [-7.606, 1.258, 5.5], [-3.804, 1.258, 5.5], [-0.002, 1.258, 5.5], [-15.209, 4.116, 5.5], [-11.407, 4.116, 5.5], [-7.606, 4.116, 5.5], [-3.804, 4.116, 5.5], [-0.002, 4.116, 5.5], [-15.205, 5.376, 7.509], [-11.404, 5.376, 7.509], [-7.602, 5.376, 7.509], [-3.801, 5.376, 7.509], [-19.007, 5.376, 7.509], [-13.305, 4.031, 7.402], [-9.504, 4.031, 7.402], [-5.702, 4.031, 7.402], [-1.9, 4.031, 7.402], [-17.107, 4.031, 7.402], [-13.305, 1.345, 7.402], [-9.504, 1.345, 7.402], [-5.702, 1.345, 7.402], [-1.901, 1.345, 7.402], [-17.107, 1.345, 7.402], [-13.305, 2.688, 9.35], [-9.504, 2.688, 9.35], [-5.702, 2.688, 9.35], [-1.901, 2.688, 9.35], [-17.107, 2.688, 9.35], [-15.206, 1.344, 9.35], [-11.405, 1.344, 9.35], [-7.603, 1.344, 9.35], [-3.802, 1.344, 9.35], [0.0, 1.344, 9.35], [-15.206, 4.032, 9.35], [-11.405, 4.032, 9.35], [-7.603, 4.032, 9.35], [-3.802, 4.032, 9.35], [0.0, 4.032, 9.35], [-15.212, 5.33, 11.248], [-11.402, 5.329, 11.252], [-7.593, 5.394, 11.249], [-3.8, 5.428, 11.216], [-0.008, 5.393, 11.25], [-13.307, 3.987, 11.278], [-9.494, 4.001, 11.29], [-5.685, 4.083, 11.215], [-1.913, 4.087, 11.215], [-17.117, 3.999, 11.297], [-13.304, 1.272, 11.228], [-9.508, 1.312, 11.258], [-5.701, 1.393, 11.267], [-1.892, 1.396, 11.268], [-17.103, 1.315, 11.26], [-13.304, 2.576, 13.019], [-9.49, 2.602, 13.086], [-5.64, 2.805, 13.058], [-1.952, 2.819, 13.054], [-17.113, 2.603, 13.09], [-15.224, 1.184, 13.226], [-11.373, 1.199, 13.236], [-7.483, 1.368, 13.198], [-3.794, 1.486, 13.061], [-19.1, 1.372, 13.203], [-15.177, 3.933, 13.209], [-11.427, 3.931, 13.207], [-7.576, 4.025, 13.114], [-3.808, 4.224, 13.164], [-19.03, 4.062, 13.16], [-1.512, 4.39, 15.106], [-15.666, 2.384, 15.234], [-10.998, 5.119, 15.18], [-6.22, 1.776, 15.289], [-3.774, 3.029, 15.166], [-17.866, 1.039, 15.191], [-13.258, 3.842, 15.132], [-8.659, 1.068, 15.169], [-1.434, 1.793, 15.197], [-15.59, 5.134, 15.199], [-10.962, 2.493, 15.261], [-6.136, 4.505, 14.983], [-3.815, 0.392, 15.219], [-17.927, 3.764, 15.338], [-13.279, 1.124, 15.214], [-8.652, 3.795, 15.319], [-2.922, 2.043, 17.332], [-17.121, 4.974, 17.39], [-12.438, 2.299, 17.37], [-7.603, 5.021, 17.294], [-5.242, 0.805, 17.383], [-0.56, 3.418, 17.337], [-14.78, 0.963, 17.353], [-10.084, 3.646, 17.399], [-2.884, 4.754, 17.349], [-17.184, 2.261, 17.375], [-12.457, 5.012, 17.331], [-7.705, 2.307, 17.353], [-5.298, 3.497, 17.293], [-0.524, 0.73, 17.303], [-14.78, 3.646, 17.332], [-10.058, 0.941, 17.339], [-4.468, 4.917, 19.451], [-18.724, 2.229, 19.451], [-13.972, 4.917, 19.451], [-9.22, 2.229, 19.451], [-2.092, 0.885, 19.451], [-16.348, 3.573, 19.451], [-11.596, 0.885, 19.451], [-6.844, 3.573, 19.451], [-4.468, 2.229, 19.451], [-18.724, 4.917, 19.451], [-13.972, 2.229, 19.451], [-9.22, 4.917, 19.451], [-2.092, 3.573, 19.451], [-16.348, 0.885, 19.451], [-11.596, 3.573, 19.451], [-6.844, 0.885, 19.451], [-1.3, 4.917, 21.596], [-15.556, 2.229, 21.596], [-10.804, 4.917, 21.596], [-6.052, 2.229, 21.596], [-3.676, 3.573, 21.596], [-17.932, 0.885, 21.596], [-13.18, 3.573, 21.596], [-8.428, 0.885, 21.596], [-1.3, 2.229, 21.596], [-15.556, 4.917, 21.596], [-10.804, 2.229, 21.596], [-6.052, 4.917, 21.596], [-3.676, 0.885, 21.596], [-17.932, 3.573, 21.596], [-13.18, 0.885, 21.596], [-8.428, 3.573, 21.596]]}, "structure_relaxed_by_DFT": {"cell_angstrom": [[0.0, 5.376, 0.0], [-19.008, 0.0, 0.0], [0.0, 0.0, 27.096]], "elements": ["Ni", "Ni", "Ni", "Ni", "Ni", "Si", "Si", "Si", "Si", "Si", "Si", "Si", "Si", "Si", "Si", "Ni", "Ni", "Ni", "Ni", "Ni", "Si", "Si", "Si", "Si", "Si", "Si", "Si", "Si", "Si", "Si", "Ni", "Ni", "Ni", "Ni", "Ni", "Si", "Si", "Si", "Si", "Si", "Si", "Si", "Si", "Si", "Si", "Ni", "Ni", "Ni", "Ni", "Ni", "Si", "Si", "Si", "Si", "Si", "Si", "Si", "Si", "Si", "Si", "Ni", "Ni", "Ni", "Ni", "Ni", "Si", "Si", "Si", "Si", "Si", "Si", "Si", "Si", "Si", "Si", "Cu", "Cu", "Cu", "Cu", "Cu", "Cu", "Cu", "Cu", "Cu", "Cu", "Cu", "Cu", "Au", "Au", "Au", "Au", "Cu", "Cu", "Cu", "Cu", "Cu", "Cu", "Cu", "Cu", "Cu", "Cu", "Cu", "Cu", "Au", "Au", "Au", "Au", "Cu", "Cu", "Cu", "Cu", "Cu", "Cu", "Cu", "Cu", "Cu", "Cu", "Cu", "Cu", "Au", "Au", "Au", "Au", "Cu", "Cu", "Cu", "Cu", "Cu", "Cu", "Cu", "Cu", "Cu", "Cu", "Cu", "Cu", "Au", "Au", "Au", "Au"], "positions_angstrom": [[-13.308, 2.687, 5.594], [-9.506, 2.687, 5.594], [-5.705, 2.687, 5.594], [-1.903, 2.687, 5.594], [-17.11, 2.687, 5.594], [-15.209, 1.258, 5.5], [-11.407, 1.258, 5.5], [-7.606, 1.258, 5.5], [-3.804, 1.258, 5.5], [-0.002, 1.258, 5.5], [-15.209, 4.116, 5.5], [-11.407, 4.116, 5.5], [-7.606, 4.116, 5.5], [-3.804, 4.116, 5.5], [-0.002, 4.116, 5.5], [-15.205, 5.376, 7.509], [-11.404, 5.376, 7.509], [-7.602, 5.376, 7.509], [-3.801, 5.376, 7.509], [-19.007, 5.376, 7.509], [-13.305, 4.031, 7.402], [-9.504, 4.031, 7.402], [-5.702, 4.031, 7.402], [-1.9, 4.031, 7.402], [-17.107, 4.031, 7.402], [-13.305, 1.345, 7.402], [-9.504, 1.345, 7.402], [-5.702, 1.345, 7.402], [-1.901, 1.345, 7.402], [-17.107, 1.345, 7.402], [-13.305, 2.688, 9.35], [-9.504, 2.688, 9.35], [-5.702, 2.688, 9.35], [-1.901, 2.688, 9.35], [-17.107, 2.688, 9.35], [-15.206, 1.344, 9.35], [-11.405, 1.344, 9.35], [-7.603, 1.344, 9.35], [-3.802, 1.344, 9.35], [0.0, 1.344, 9.35], [-15.206, 4.032, 9.35], [-11.405, 4.032, 9.35], [-7.603, 4.032, 9.35], [-3.802, 4.032, 9.35], [0.0, 4.032, 9.35], [-15.207, 5.331, 11.251], [-11.404, 5.325, 11.255], [-7.591, 5.395, 11.244], [-3.797, 5.431, 11.217], [-0.007, 5.394, 11.244], [-13.308, 3.988, 11.262], [-9.494, 3.998, 11.282], [-5.681, 4.078, 11.208], [-1.914, 4.085, 11.203], [-17.116, 3.998, 11.286], [-13.302, 1.278, 11.212], [-9.513, 1.316, 11.245], [-5.7, 1.39, 11.259], [-1.891, 1.396, 11.259], [-17.099, 1.323, 11.25], [-13.305, 2.586, 12.994], [-9.494, 2.601, 13.072], [-5.652, 2.795, 13.042], [-1.941, 2.817, 13.032], [-17.115, 2.606, 13.079], [-15.218, 1.193, 13.22], [-11.384, 1.21, 13.219], [-7.487, 1.358, 13.185], [-3.79, 1.491, 13.044], [-19.098, 1.365, 13.185], [-15.176, 3.938, 13.192], [-11.434, 3.936, 13.196], [-7.582, 4.022, 13.096], [-3.808, 4.204, 13.142], [-19.032, 4.061, 13.141], [-1.535, 4.36, 15.124], [-15.683, 2.384, 15.219], [-10.997, 5.127, 15.167], [-6.245, 1.76, 15.282], [-3.803, 3.003, 15.141], [-17.875, 1.07, 15.187], [-13.253, 3.834, 15.126], [-8.689, 1.108, 15.147], [-1.464, 1.756, 15.165], [-15.6, 5.132, 15.188], [-10.965, 2.488, 15.239], [-6.16, 4.491, 14.985], [-3.832, 0.366, 15.181], [-17.942, 3.786, 15.305], [-13.295, 1.117, 15.155], [-8.675, 3.833, 15.276], [-2.911, 2.044, 17.278], [-17.109, 4.974, 17.347], [-12.446, 2.287, 17.308], [-7.582, 5.075, 17.204], [-5.214, 0.813, 17.347], [-0.575, 3.374, 17.284], [-14.773, 0.959, 17.3], [-10.08, 3.642, 17.351], [-2.905, 4.766, 17.315], [-17.187, 2.271, 17.321], [-12.458, 5.012, 17.28], [-7.727, 2.34, 17.304], [-5.309, 3.496, 17.242], [-0.527, 0.687, 17.237], [-14.774, 3.645, 17.279], [-10.066, 0.94, 17.296], [-4.467, 4.911, 19.373], [-18.723, 2.223, 19.373], [-13.971, 4.911, 19.373], [-9.219, 2.223, 19.373], [-2.091, 0.879, 19.373], [-16.347, 3.567, 19.373], [-11.595, 0.879, 19.373], [-6.843, 3.567, 19.373], [-4.467, 2.223, 19.373], [-18.723, 4.911, 19.373], [-13.971, 2.223, 19.373], [-9.219, 4.911, 19.373], [-2.091, 3.567, 19.373], [-16.347, 0.879, 19.373], [-11.595, 3.567, 19.373], [-6.843, 0.879, 19.373], [-1.299, 4.911, 21.518], [-15.555, 2.223, 21.518], [-10.803, 4.911, 21.518], [-6.051, 2.223, 21.518], [-3.675, 3.567, 21.518], [-17.931, 0.879, 21.518], [-13.179, 3.567, 21.518], [-8.427, 0.879, 21.518], [-1.299, 2.223, 21.518], [-15.555, 4.911, 21.518], [-10.803, 2.223, 21.518], [-6.051, 4.911, 21.518], [-3.675, 0.879, 21.518], [-17.931, 3.567, 21.518], [-13.179, 0.879, 21.518], [-8.427, 3.567, 21.518]]}, "run_times": ["search of a film's placings with PET-MAD (139 atoms): 147 s on 16 vCPUs (AMD EPYC).", "r²SCAN+rVV10 relaxation of a slab, 5 runs (64 to 139 atoms): 51 to 770 s each on 16 vCPUs (AMD EPYC, Intel Xeon)."]}